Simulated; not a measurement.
{"material": "amorphous Hf₅₀Al₂₆Zr₁₅La₉ oxynitride with 31% N", "nominal_atomic_percent": {"Al": 10.08, "Hf": 19.38, "La": 3.49, "N": 18.98, "O": 42.26, "Zr": 5.81}, "how_its_cells_were_made": "The learned potential PET-MAD-S 1.6 cooled 6 melts of about 102 atoms (starting temperature 4100 to 4500 K) at 90 to 280 K/ps, with its pressure corrected to DFT's, to 45% of their starting temperature, and then to 300 K in a few ps. VASP, in r²SCAN+rVV10 without spin, then relaxed each glass's atoms and volume at 0 K. Springs kept the hot anions from pairing. So fast a quench leaves more disorder than a real glass has, and the composition may really crystallise or unmix.", "cells": 6, "density": {"method": "The volume that VASP's r²SCAN+rVV10 gave after the learned potential's quench.", "known_error": "It was 4% from the measured density (root mean square) in 45 oxide glasses and dense films.", "g_per_cm3": 7.45}, "thermal_conductivity": {"method": "Calculated by the harmonic theory of Allen and Feldman, in r²SCAN+rVV10 without spin, by our plane-wave PAW DFT code. That relaxed each cell's atoms again at its volume, to 0.003 eV/Å, and found its force constants by perturbation theory, at 500 eV and Γ. They were interpolated to 4×4×4 wavevectors, with the long-ranged forces of the Born charges. A mode's diffusivity sums its couplings to the others by the heat flux, and we gave that sum's delta function a Gaussian's standard deviation of 1.2 meV, which is four spacings of the lower half of the modes. The modes have Bose–Einstein statistics, and the structure is frozen at every temperature. Anharmonicity, the long free paths of sound waves, any electrons' heat and a film's interfaces are left out.", "known_error": "It usually reads low, and it failed its check on films. For about 55 bulk oxide glasses at room temperature, it gave a median 0.8 of the measured value, and 0.65 to 1.1 for eight in ten. About a quarter of those were measured as diffusivities, which we multiplied by our own heat capacities. For 19 oxide and nitride films the median was 0.8 too, but that range was 0.5 to 1.6, and it predicted the changes between one laboratory's films no better than assuming none. In–Zn and In–Ga–Zn oxides read 0.45 to 0.75, and no oxide of Hf or Zr could be checked. Other temperatures are nearly unchecked, and the cold values can be much lower still, as Si₃N₄'s was at 100 K.", "numerical_tests": "In tests on three to fourteen oxide cells each, other k-points, a higher cutoff or HSE06 moved the value at 300 K by under 2%. Twice the atoms moved Al₂O₃'s by 2%, and SiO₂'s by −1 ± 8%. VASP's force constants, with our own sum, agreed within 3% in two cells.", "at_300_k_w_per_m_k": 0.784, "its_standard_error_over_the_cells": 0.02, "by_cell_at_300_k_w_per_m_k": {"1": 0.818, "2": 0.812, "3": 0.763, "4": 0.796, "5": 0.807, "6": 0.708}, "thermal_diffusivity_at_300_k_mm2_per_s": 0.326, "by_temperature_w_per_m_k": {"100 K": 0.366, "150 K": 0.515, "200 K": 0.633, "250 K": 0.72, "300 K": 0.784, "400 K": 0.865, "500 K": 0.911, "600 K": 0.939}}, "minimum_thermal_conductivity": {"method": "Cahill and Pohl's formula, for comparison, with the speeds of sound from Voigt's averages of VASP's r²SCAN+rVV10 elastic constants. For those a learned potential proposed how the ions follow a strain.", "known_error": "For about 75 oxides and nitrides, the value at 300 K was a median 1.0 times the measured one, and 0.7 to 1.6 for eight in ten. Such cells' Young's moduli average about a fifth under the measured ones, so the speeds are probably a tenth low.", "longitudinal_and_transverse_speeds_km_per_s": [5.22, 2.79], "at_300_k_w_per_m_k": 0.98, "at_high_temperature_w_per_m_k": 1.1}, "thermodynamics": {"method": "Our harmonic sums over the same r²SCAN+rVV10 modes of our DFT code, at constant volume.", "known_error": "They weren't checked against measurements. They leave out anharmonicity, expansion, the glass transition and the configurational entropy.", "heat_capacity_j_per_g_k": {"100 K": 0.13, "150 K": 0.197, "200 K": 0.251, "250 K": 0.292, "300 K": 0.323, "400 K": 0.363, "500 K": 0.387, "600 K": 0.401}, "vibrational_entropy_at_300_k_j_per_k_and_mole_of_atoms": 19.1, "zero_point_energy_mev_per_atom": 71.7}, "vibrations": {"method": "Our sums over the same harmonic r²SCAN+rVV10 modes and Allen–Feldman diffusivities of our DFT code, with the cells pooled. A participation ratio is 1 where all atoms share a mode's energy equally.", "known_error": "They weren't checked against measurements. In four cells of various glasses, VASP's wavenumbers agreed within about 5 cm⁻¹ (root mean square). So small a cell describes the lowest band poorly, and overstates a localised mode's participation ratio.", "columns": ["per cent of the modes", "their mean diffusivity in mm²/s", "per cent of the conductivity at 300 K", "their mean participation ratio at Γ", "per cent of the infrared intensity at Γ, by the Born charges of every cell"], "by_wavenumber_per_cm": {"0 to 50": [1.5, 0.844, 5.2, 0.13, 0.1], "50 to 100": [7.4, 0.46, 14.0, 0.19, 0.8], "100 to 150": [9.8, 0.365, 14.5, 0.23, 1.7], "150 to 200": [8.2, 0.314, 10.1, 0.3, 2.9], "200 to 250": [7.2, 0.273, 7.4, 0.34, 5.0], "250 to 300": [6.8, 0.273, 6.7, 0.35, 8.8], "300 to 350": [6.9, 0.302, 7.1, 0.36, 10.7], "350 to 400": [6.9, 0.306, 6.8, 0.34, 10.7], "400 to 450": [6.8, 0.31, 6.3, 0.34, 11.2], "450 to 500": [6.8, 0.296, 5.6, 0.33, 10.9], "500 to 550": [6.4, 0.292, 4.7, 0.32, 10.4], "550 to 600": [5.3, 0.281, 3.4, 0.29, 7.4], "600 to 650": [4.5, 0.276, 2.6, 0.27, 5.5], "650 to 700": [4.0, 0.276, 2.0, 0.26, 4.0], "700 to 750": [4.1, 0.25, 1.7, 0.23, 3.4], "750 to 800": [3.1, 0.221, 1.0, 0.18, 2.4], "800 to 850": [2.6, 0.151, 0.5, 0.09, 2.3], "850 to 900": [1.2, 0.092, 0.1, 0.05, 1.2], "900 to 950": [0.3, 0.074, 0.0, 0.03, 0.4], "950 to 1000": [0.1, 0.045, 0.0, 0.01, 0.1]}}, "dielectric_response": {"method": "Perturbation theory in r²SCAN+rVV10 by our DFT code, on a shifted 2×2×2 mesh, with the ions' part from the harmonic modes at Γ. One soft mode can dominate that part in a cell, so these are medians over every cell.", "known_error": "These weren't themselves checked against measurements. In 356 oxide cells both constants were a median 2% above those of a method in VASP, whose static constant erred by about 25% against measured oxides. That one was 1.6 to 1.8 times too high for five of nine films with much La or Zr, and only 0.4 to 0.6 of the four highest measured constants, those of Nb₂O₅, SrTa₂O₆, LaLuO₃ and a bismuth borate.", "electronic_dielectric_constant": 5.0, "static_dielectric_constant": 20.5, "mean_born_charges_e": {"Al": 2.92, "Hf": 4.72, "La": 4.24, "N": -3.03, "O": -2.52, "Zr": 4.92}}, "notes_on_the_results": {"remarks": ["1 of the 6 melts showed Bragg peaks at first, and ended amorphous only when cooled again, faster."]}, "run_times": ["r²SCAN+rVV10 relaxation, perturbation theory with a field and Allen–Feldman sums in our DFT code, 6 runs (98 to 103 atoms): 625 to 963 s each on 16 vCPUs (AMD EPYC)."]}